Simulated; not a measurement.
{"formula": "RbLiGa2Cl8", "space_group": "R-3", "property": "band gap", "method": {"name": "HSE06, without phonons or spin–orbit coupling, but for the values that name the coupling", "program": "dft"}, "values": {"band_gap_eV": 6.09, "gap_type": "direct", "valence_top_at": "Γ", "conduction_bottom_at": "Γ", "least_direct_gap_eV": 6.09, "band_gap_with_spin_orbit_eV": 6.06}, "structure": {"cell": {"a": 6.238, "c": 26.666}, "sites": [["Rb", "3a", 0, 0, 0], ["Li", "3b", 0, 0, 0.5], ["Ga", "6c", 0, 0, 0.2471], ["Cl", "6c", 0, 0, 0.329], ["Cl", "18f", 0.0004, 0.3294, 0.8898]], "relaxed_in": "r²SCAN+rVV10", "starting_structure": "a calculated one from the Alexandria database"}, "ground_state": {"method": "r²SCAN+rVV10", "program": "dft", "energy_above_hull_meV_per_atom": 0, "band_gap_eV": 5.2, "magnetic_order": "none"}, "notes_on_the_results": {"notes": ["The gap with spin–orbit coupling is HSE06's, less the 0.03 eV that the coupling takes from the gap in r²SCAN on this structure."], "on_the_method": {"known_error": "In our tests on 19 halides to which it gave over 6 eV, HSE06 was 2 eV narrower than the measured gap on average."}}, "run_times": {"this_property": ["HSE06 single point with band energies (12 atoms, 25 k-points, bands at 5 k-points): 12 s on 16 vCPUs (AMD EPYC).", "r²SCAN single point, 2 runs (12 atoms): 6 s (32 k-points) and 8 s (196 k-points) on 4 vCPUs.", "r²SCAN single point with band energies, 2 runs (12 atoms, 32 k-points): 14 s (bands at 40 k-points) and 16 s (bands at 50 k-points) on 4 vCPUs (Intel Xeon).", "r²SCAN+SOC single point with band energies (12 atoms, 32 k-points, with a search for the band edges over many further k-points): 4 s on 16 vCPUs (AMD EPYC).", "Together these used 7.2 vCPU-minutes.", "Of these, the runs added for a study of the band edges with spin–orbit coupling (methods run: r²SCAN, r²SCAN+SOC) used 4.0 vCPU-minutes.", "A calculation may also rest on runs that weren't added for it."]}}